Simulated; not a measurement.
{"formula": "YZn5", "space_group": "P6/mmm", "property": "surface energy and work function", "of": {"face": "(1 0 -1 1)", "termination": "half a plane of Zn, with Zn at 0.51 Å and YZn2 at 1.53 Å beneath it as cut"}, "method": {"name": "r²SCAN on a slab", "program": "dft", "known_error": "In our r²SCAN tests, work functions were 0.2 eV too low on average and up to 0.7 (37 faces of 16 crystals), and five elements' mean surface energies within 21% of measurement; compounds' are untested."}, "notes": ["The surface stress is rough: in our test on one face of a metal, it went from 0.8 to 1.9 N/m with the mesh and the thickness.", "The cut leaves half of one plane on each side, and a face that ends in a whole plane can have very different values.", "The cut breaks 30.8 Zn–Zn (2.56 to 3.04 Å) and 24.7 Y–Zn (3.04 to 3.35 Å) bonds per nm², for the two new faces together.", "The slab is bare and stoichiometric. A learned potential (PET-OMat) chose its cut and starting positions, from which r²SCAN relaxed it. A reconstruction may have been missed, and no other thickness was tried."], "structure": {"cell": {"a": 5.274, "c": 4.122}, "sites": [["Y", "1a", 0, 0, 0], ["Zn", "2c", "1/3", "2/3", 0], ["Zn", "3g", 0.5, 0, 0.5]], "relaxed_in": "r²SCAN", "starting_structure": "a calculated one from the Materials Project", "slab": {"atoms": 60, "thickness_A": 15.3, "surface_cell": {"a": 6.69, "b": 10.02, "gamma": 75.3}}}, "values": {"surface_energy_J_per_m2": 1.37, "work_function_eV": 4.29, "tensile_surface_stress_averaged_over_directions_N_per_m": 1.4, "outer_atoms_move_out_from_slab_middle_A": {"Zn": -0.14}}, "ground_state": {"method": "r²SCAN", "program": "dft", "energy_above_hull_meV_per_atom": 0, "magnetic_order": "none"}, "notes_on_the_results": {"notes": ["Another cut of this face gives 1.36 J/m², as the mean of its two sides."]}, "run_times": {"this_property": ["The learned potential PET-OMat, first guess at the structure, which DFT may not use (6 atoms): 9 s on 4 vCPUs (Intel Xeon).", "The learned potential PET-OMat, screening and relaxations of candidate slabs, 3 runs (at most 112 atoms): from 30 s (1 face) to 4.9 min (12 faces) on 16 vCPUs, summing to 6.1 min.", "r²SCAN relaxation in a fixed cell, 5 runs (cell with vacuum): from 19 s (24 atoms, 49 k-points, 4 steps) to 1.8 min (60 atoms, 24 k-points, 5 steps) on 16 vCPUs (AMD EPYC), summing to 4.7 min.", "r²SCAN single point, 7 runs: from 20 s (24 atoms, 121 k-points, cell with vacuum) to 3.0 min (60 atoms, 54 k-points, cell with vacuum) on 16 vCPUs (AMD EPYC), summing to 7.7 min.", "r²SCAN single point, 3 runs (6 atoms): from 14 s (1,936 k-points) to 48 s (2,310 k-points) on 4 vCPUs (AMD EPYC), summing to 93 s.", "Together these used 5.1 vCPU-hours.", "These runs were for 5 cuts of its faces together."]}}